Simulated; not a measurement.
{"formula": "ThCl4", "space_group": "I4_1/amd", "property": "orbital make-up of the electronic states", "method": {"name": "r²SCAN+rVV10, with Löwdin's projections of the states", "program": "our DFT code", "known_error": "In our tests on 61 crystals, our DFT code and VASP agreed within 0.05 eV on a centre and 1 point on a share nine times in ten, but another choice of orbitals often changes a share by 10 to 60% of itself, and typically moves a centre by 0.1 eV, or by 0.3 for an early metal's d and 0.7 for a metal's p."}, "notes": ["Our DFT code projects the states on free atoms' orbitals, made orthogonal by Löwdin's method, and our own script averages over energy, so counts and shares are approximate.", "A shell's centre is the mean energy of the middle 80% of its filled states, over all its element's atoms, and its marks are the means around their 10% and 90% points. Its count includes its share of the bonds, so a formally empty shell has one too.", "Energies are from the valence-band top, and states are counted down to −12 eV, or −17 for Th 6d and Cl 3p. A shell may have gaps between its marks, so its centre is a mean and needn't be a level. Weight in a distant band can pull a mark far out, and the centre too.", "The shares of the highest filled and the lowest empty state are means over any states that are degenerate with them. Those within 0.3 eV can differ, since a flatter band nearby can outweigh that state.", "In reality the 5f states of Th are much changed by spin–orbit coupling and by correlation, which are left out, so their figures are only a rough guide.", "The rest of the states lies in shells that aren't named, such as most elements' outer s, or in no orbital, as between the atoms. Most metals' empty p shells aren't projected on, so their neighbours' counts and shares take in part of that weight.", "The d shell of Th is wide enough to take in part of the neighbours' states, so its weight in the filled states can be too high.", "The f shell of Th is empty in the free atom, so its count is mixed in from other states, and its weight in the filled states depends much on the projection.", "r²SCAN puts the empty f levels of Th too low, so their share of the lowest empty states can be too high.", "These states are calculated without spin–orbit coupling, which would split Th 5f and Th 6d.", "The remaining notes are on the crystal's structure and ground state.", "A real form can lie above another if it is made at high pressure or temperature. DFT can also misrank two forms, as r²SCAN puts rutile above anatase, and hcp Co above bcc.", "The gap of a halide in r²SCAN+rVV10 is typically 25 to 35% too narrow, by our tests.", "With spin–orbit coupling a gap in r²SCAN+rVV10 is usually too narrow, so it needn't be nearer the real one than the gap without."], "values": {"filled_shells": {"Th 6d": {"electrons_per_atom": 2.0, "centre_eV": null, "lower_mark_eV": null, "upper_mark_eV": -1.4}, "Th 5f": {"electrons_per_atom": 0.6, "centre_eV": -1.47, "lower_mark_eV": -2.6, "upper_mark_eV": -0.6}, "Cl 3p": {"electrons_per_atom": 5.3, "centre_eV": -1.71, "lower_mark_eV": -3.2, "upper_mark_eV": -0.6}}, "shares_within_0.3_eV_of_the_valence_band_top_percent": {"Cl 3p": 96, "Th 5f": 2, "Th 6d": 1, "the rest": 1}, "shares_within_0.3_eV_of_the_conduction_band_bottom_percent": {"Th 5f": 89, "Th 6d": 7, "Cl 3p": 2, "the rest": 2}, "shares_of_the_highest_filled_state_percent": {"Cl 3p": 98, "the rest": 1}, "shares_of_the_lowest_empty_state_percent": {"Th 5f": 94, "Th 6d": 3, "Cl 3p": 1, "the rest": 2}}, "structure": {"origin_choice": 2, "cell": {"a": 8.508, "c": 7.46}, "sites": [["Th", "4a", 0, 0.75, 0.125], ["Cl", "16h", 0, 0.0629, 0.2024]], "relaxed_in": "r²SCAN+rVV10", "starting_structure": "a measured one from the Crystallography Open Database"}, "ground_state": {"method": "r²SCAN+rVV10", "program": "our DFT code", "energy_above_hull_meV_per_atom": 14, "magnetic_order": "none"}, "notes_on_the_results": {"notes": ["Part of Th 6d lies far down, among the s bands, which pull its lower mark down to −13.8 eV, and can pull its centre too, which comes out at −4.33 eV, so neither is given as a value.", "The remaining notes are on the crystal's structure and ground state.", "The crystal lies 14 meV per atom above another structure of this formula, one from the Materials Project in space group I4_1/a."]}, "run_times": {"this_property": ["Our DFT code, r²SCAN+rVV10 single point with density of states (10 atoms, 5×5×5 k-mesh, 10×10×10 k-mesh for the density of states): 15 s on 16 vCPUs (AMD EPYC)."]}}